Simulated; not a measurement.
{"formula": "GdAgGe", "space_group": "P-62m", "property": "sound speeds, the Debye temperature, and rough estimates of the thermal conductivity", "method": {"name": "Christoffel's equation for sound, starting from the crystal as relaxed in vdW-DF-cx", "program": "VASP 6.6.1", "run_in": "vdW-DF-cx", "by_quantity": ["Debye temperature, longitudinal speed of sound, transverse speed of sound: vdW-DF-cx, from the elastic constants"], "in_general": "The elastic constants, from strained cells in the ground state's own method, give the speeds and the Debye temperature. Cahill's model gives the conductivity of a glass, and Slack's formula a rough one for the crystal, with no scattering calculated and the anharmonicity guessed from Poisson's ratio. In our test on 51 measured crystals, with r²SCAN's elastic constants, Slack's was typically off by a factor of 2.6, either way. The ground state's own program gives the stresses. Our own scripts fit the elastic constants to them, and apply the published formulas."}, "structure": {"cell": {"a": 7.115, "c": 4.209}, "sites": [["Gd", "3f", 0.4164, 0, 0], ["Ag", "3g", 0.7507, 0, 0.5], ["Ge", "1a", 0, 0, 0], ["Ge", "2d", "1/3", "2/3", 0.5]], "relaxed_in": "vdW-DF-cx", "starting_structure": "a measured one from the Crystallography Open Database"}, "values": {"longitudinal_sound_speed_of_a_polycrystal_in_km/s": 4.18, "shear_sound_speed_of_a_polycrystal_in_km/s": 2.39, "Debye_mean_of_the_sound_speeds_in_km/s": 2.64, "highest_sound_speed_in_any_direction_in_km/s": 4.37, "lowest_sound_speed_in_any_direction_in_km/s": 2.11, "acoustic_impedance_of_a_polycrystal_in_MRayl": 38.1, "Debye_temperature_from_the_elastic_constants_in_K": 288, "least_lattice_thermal_conductivity_at_300_K_by_Cahill's_model_in_W/(m_K)": 0.63, "lattice_thermal_conductivity_at_300_K_by_Slack's_formula_in_W/(m_K)": null}, "notes_on_the_results": {"notes": ["Sound, from the elastic constants by VASP's vdW-DF-cx: in a polycrystal 4.18 km/s lengthwise and 2.39 in shear, from a bulk modulus of 89.8 GPa, a shear modulus of 52.1 GPa and a density of 9.12 g/cm³. Its acoustic impedance is 38.1 MRayl.", "The three waves' speeds in km/s are 4.00, 2.70 and 2.28 along a; 4.05, 2.70 and 2.70 along c. Over all directions they range from 2.11 to 4.37.", "Debye temperature: 288 K, from a mean speed of 2.64 km/s, which is over the single crystal's directions and weights the slowest waves most.", "Cahill's model gives 0.63 W/(m K) at 300 K for the conductivity that its lattice would have as a glass, which is roughly the least that it could have.", "In vdW-DF-cx it is a metal, whose electrons carry and scatter heat, so Slack's estimate is left out."]}, "run_times": {"this_calculation": ["The learned potential PET-OMat, finite-difference Hessian to precondition DFT's relaxation, 5 runs (9 atoms): 8 to 9 s each on 4 vCPUs (Intel Xeon), summing to 42 s.", "VASP, vdW-DF-cx relaxation in a fixed cell for the elastic constants, 5 runs (9 atoms, 896 k-points, spin-polarised): from 8.2 min (2 steps) to 1.9 h (3 steps) on 16 vCPUs, summing to 4.5 h.", "Together these used 72 vCPU-hours."]}}